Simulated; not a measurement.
{"material": "amorphous Ge₄₂S₅₈", "family": "infrared chalcogenide glasses", "design": {"base": "S", "second": "Ge", "second_percent": 42, "third": null, "third_percent": 0, "fourth": null, "fourth_percent": 0}, "nominal_atomic_percent": {"Ge": 42.0, "S": 58.0}, "method": "One cell of this glass, which learned potentials quenched from the melt and DFT then relaxed. One cell's values scatter about the glass's. The melts were cooled under a load, which was chosen to bring six trial glasses near their measured densities. So fast a quench leaves more disorder than a real glass has, and the composition may really crystallise or unmix. VASP then calculated the cells in r²SCAN+rVV10 at one k-point, without spin. A cell counts as relaxed if no force is over 0.15 eV/Å. A learned potential proposes how the ions follow a strain or a field, and directions in which it slides are pinned. That can leave one cell's modulus a fifth too high. The moduli are Voigt's averages, an upper bound. Neighbours are counted within 0.4 Å of the sum of their covalent radii but not across four-membered rings, and their means are over the atoms. The mean bond length averages each kind of bond's median. The formation energy is from the elements' crystals and molecules, whose runs had their own cutoff and k-meshes, with no correction. The electrons' responses are plain r²SCAN's. The spectrum is of independent electrons on a finer mesh, with the empty bands raised by HSE06's shift. Tauc's line is fitted where α is 100,000 to 400,000 per cm. The index is at 1550 nm, from that spectrum alone. The index leaves out the defects' absorption, below the Tauc gap or under 0.25 eV in r²SCAN. A nearly gapless cell's index can be a fifth from the others'.", "check_against_measurements": {"summary": "Against measurements on chalcogenide films and glasses, this method's mean error, and its root-mean-square error in a change, were: density 3% low and 4% (32 cases, and 1 with no value); Young's modulus 14% low and 20% (32 cases); index 7% high and 11% (18 cases); dielectric constant κ 4% high and 24% (8 cases, and 2 with no value); Tauc gap 22% low and 29% (27 cases). Over amorphous materials of all sorts, they were 1% high and 2% for 50 bond lengths, and 1% high and 13% for 53 coordination numbers. Between like materials the Tauc gap did no better than predicting no change. There were too few cases to judge dielectric constant κ. No formation energy or thermal conductivity was compared.", "properties": {"density": {"bar": "met", "least_change_taken_as_resolved": "10%"}, "Young's modulus": {"bar": "missed, with an error in a change of 20%, against a bar of 13% and 44% for predicting no change", "least_change_taken_as_resolved": "22%"}, "refractive index": {"bar": "missed, with an error in a change of 11%, against a bar of 3.5% and 22% for predicting no change", "least_change_taken_as_resolved": "13%"}, "mean bond length": {"bar": "missed, with an error in a change of 2.7% among films, against a bar of 2% and 22% for predicting no change", "least_change_taken_as_resolved": "4%"}, "mean coordination number": {"bar": "missed, with an error in a change of 13% (15% among films), against a bar of 10% and 69% for predicting no change", "least_change_taken_as_resolved": "17%"}}, "failed": {"Tauc gap, between like materials": "an error in a change of 29%, against a bar of 9% and 24% for predicting no change"}}, "atoms_in_the_cell": {"Ge": 42, "S": 58}, "density_g_per_cm3": 3.189, "youngs_modulus_gpa": 24.74, "mean_coordination": 2.78, "mean_bond_length_angstrom": 2.287, "formation_energy_ev_per_atom": -0.226, "static_dielectric_constant": 11.303, "refractive_index": 2.511, "tauc_gap_ev": 1.66, "bulk_modulus_gpa": 18.797, "shear_modulus_gpa": 9.659, "electronic_dielectric_constant": 6.175, "hse06_gap_between_levels_at_gamma_ev": 1.527, "failures": [], "structure_from_the_learned_potential": {"cubic_cell_side_angstrom": 13.564, "positions_angstrom": {"Ge": [[3.637, 4.959, 4.99], [1.782, 2.808, 6.946], [7.039, 6.838, 6.963], [9.807, 0.852, 4.4], [2.519, 7.401, 9.955], [6.582, 0.908, 13.197], [5.626, 9.848, 6.55], [4.214, 11.462, 0.052], [10.722, 5.396, 12.42], [6.986, 3.599, 3.697], [9.103, 7.019, 1.359], [1.417, 8.375, 4.492], [4.494, 4.263, 9.333], [13.417, 10.794, 1.17], [12.316, 3.981, 5.502], [3.25, 11.32, 5.264], [1.941, 8.597, 7.038], [8.564, 9.477, 8.816], [0.738, 12.513, 6.764], [13.228, 5.166, 8.49], [13.232, 12.99, 12.653], [9.033, 12.085, 6.604], [11.581, 4.756, 2.172], [11.663, 2.315, 13.374], [4.061, 2.48, 2.113], [11.555, 11.436, 4.449], [6.31, 12.802, 11.277], [3.767, 1.915, 9.863], [11.67, 10.569, 7.967], [8.583, 3.689, 6.961], [2.784, 9.474, 13.352], [3.31, 5.403, 11.166], [4.562, 5.295, 13.416], [6.261, 8.555, 0.296], [5.158, 5.132, 7.025], [7.014, 0.051, 2.049], [0.884, 4.337, 13.302], [13.234, 8.968, 10.959], [7.475, 2.499, 10.189], [9.081, 8.29, 11.857], [2.687, 0.997, 12.098], [6.012, 11.378, 2.852]], "S": [[1.933, 4.794, 7.858], [9.066, 5.833, 6.894], [6.925, 7.647, 11.967], [10.423, 2.983, 1.53], [2.511, 4.977, 1.03], [0.463, 7.537, 8.901], [2.163, 9.435, 11.148], [12.367, 5.947, 6.388], [12.494, 10.823, 12.685], [9.475, 10.774, 4.861], [6.614, 4.517, 10.211], [4.044, 12.501, 1.96], [11.165, 0.251, 12.847], [9.284, 0.27, 2.365], [7.051, 7.896, 8.979], [2.526, 10.965, 7.43], [5.913, 0.942, 9.536], [7.432, 11.213, 7.892], [6.385, 10.769, 13.547], [0.78, 0.152, 10.939], [1.205, 9.034, 1.304], [10.379, 6.396, 3.101], [0.216, 2.379, 0.512], [4.989, 4.726, 3.138], [8.169, 0.389, 5.845], [8.361, 1.944, 12.152], [2.768, 2.86, 4.961], [10.661, 12.545, 8.029], [1.314, 4.29, 11.147], [10.062, 3.105, 5.139], [7.09, 8.408, 5.407], [5.097, 2.635, 13.531], [8.804, 5.314, 13.53], [5.361, 12.039, 5.255], [10.439, 6.837, 10.763], [0.751, 12.815, 1.08], [9.201, 10.239, 10.81], [4.142, 7.837, 0.514], [3.588, 9.291, 4.416], [3.79, 7.849, 8.171], [12.883, 10.467, 6.03], [12.559, 5.843, 0.329], [11.375, 3.519, 11.498], [13.167, 10.816, 9.525], [10.378, 8.764, 7.748], [9.211, 2.46, 8.707], [1.943, 6.182, 4.276], [5.9, 1.528, 3.424], [11.749, 10.288, 2.56], [10.004, 8.742, 0.262], [13.112, 2.387, 6.846], [13.175, 3.889, 3.456], [7.157, 7.714, 2.162], [6.479, 3.304, 6.216], [11.907, 0.063, 4.616], [2.649, 1.072, 8.031], [3.954, 12.488, 11.622], [1.672, 12.676, 4.587]]}}, "structure_relaxed_by_dft": {"cubic_cell_side_angstrom": 13.673, "positions_angstrom": {"Ge": [[4.082, 4.853, 4.926], [1.984, 2.89, 6.894], [7.264, 6.945, 7.104], [9.767, 0.855, 3.764], [2.602, 7.443, 10.253], [6.762, 0.828, 13.152], [5.788, 9.912, 6.713], [4.065, 11.641, 0.034], [10.496, 5.61, 12.807], [7.465, 3.343, 3.657], [8.649, 7.039, 1.498], [1.545, 8.057, 4.636], [4.682, 4.343, 9.23], [13.39, 11.014, 1.114], [12.432, 4.29, 5.637], [3.274, 11.118, 5.265], [2.027, 8.458, 7.246], [8.624, 9.65, 8.986], [0.701, 12.44, 6.612], [13.629, 5.159, 8.656], [13.336, 13.353, 12.767], [9.151, 12.216, 6.498], [11.176, 5.002, 2.366], [11.874, 2.628, 13.589], [4.212, 2.453, 2.087], [11.586, 11.479, 4.388], [6.212, 12.852, 11.284], [3.879, 2.012, 9.821], [11.774, 10.707, 7.984], [8.967, 3.824, 7.1], [2.659, 9.632, 13.469], [3.577, 5.303, 11.24], [4.915, 5.007, 13.509], [5.938, 8.545, 0.265], [5.537, 5.119, 6.97], [7.241, 13.479, 1.789], [0.995, 4.86, 13.378], [13.228, 9.254, 11.069], [7.618, 2.469, 10.184], [8.84, 8.474, 12.123], [2.537, 1.592, 12.087], [5.994, 11.434, 2.666]], "S": [[2.205, 4.882, 7.8], [9.286, 6.003, 7.285], [6.715, 7.721, 12.048], [10.448, 3.012, 1.626], [2.967, 4.556, 0.975], [0.596, 7.537, 9.119], [2.068, 9.547, 11.262], [12.712, 6.165, 6.7], [12.504, 11.175, 12.711], [9.626, 10.631, 5.0], [6.777, 4.5, 10.234], [3.952, 12.556, 2.01], [11.319, 0.565, 12.999], [9.399, 13.033, 2.039], [7.098, 8.048, 9.078], [2.445, 10.871, 7.414], [5.999, 0.93, 9.54], [7.568, 11.331, 7.906], [6.203, 10.776, 0.061], [0.738, 0.382, 11.016], [0.995, 9.193, 1.194], [9.621, 6.305, 3.374], [0.299, 2.746, 0.533], [5.424, 4.561, 3.103], [8.241, 0.246, 5.606], [8.492, 1.92, 12.15], [3.342, 2.729, 5.13], [10.767, 12.668, 7.985], [1.707, 4.02, 11.218], [10.422, 3.257, 5.478], [7.247, 8.468, 5.506], [5.174, 2.467, 13.523], [8.48, 5.326, 0.067], [5.35, 11.917, 5.37], [10.269, 7.066, 11.136], [0.708, 13.007, 1.092], [9.015, 10.423, 11.05], [3.833, 7.839, 0.381], [3.651, 9.077, 4.459], [3.886, 8.015, 8.505], [12.946, 10.458, 6.027], [11.92, 6.319, 0.711], [11.381, 3.884, 11.772], [13.346, 10.98, 9.491], [10.508, 8.876, 8.083], [9.402, 2.433, 8.796], [2.24, 5.907, 4.288], [6.312, 1.369, 3.221], [11.889, 10.224, 2.569], [9.464, 8.928, 0.532], [13.469, 2.504, 6.559], [13.041, 4.721, 3.52], [6.64, 7.683, 2.183], [6.897, 3.351, 6.279], [11.916, 13.614, 4.404], [2.578, 1.144, 8.158], [3.875, 12.764, 11.815], [1.716, 12.448, 4.479]]}}, "run_times": ["melt and quench on a learned NEP in LAMMPS, and an anneal on PET-MAD-S 1.6, 6 runs (100 atoms): 1,227 to 1,414 s each on 4 vCPUs (AMD EPYC).", "r²SCAN+rVV10 relaxation in VASP, 6 runs (100 atoms): 282 to 1,413 s each on 16 vCPUs (AMD EPYC).", "r²SCAN response to a field in VASP, 4 runs (100 atoms): 868 to 2,356 s each on 16 vCPUs (AMD EPYC, Intel Xeon).", "r²SCAN+rVV10 force constants in VASP, 4 runs (100 atoms): 428 to 745 s each on 16 vCPUs (AMD EPYC).", "r²SCAN+rVV10 elastic constants in VASP, 6 runs (100 atoms): 608 to 1,185 s each on 16 vCPUs (AMD EPYC).", "HSE06 levels in VASP, 4 runs (100 atoms): 107 to 184 s each on 16 vCPUs (AMD EPYC).", "r²SCAN optical spectrum in VASP, 4 runs (100 atoms): 365 to 634 s each on 16 vCPUs (AMD EPYC, Intel Xeon)."]}